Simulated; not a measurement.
{"formula": "LaSe2", "space_group": "P2_1/c", "property": "band gap", "method": {"name": "HSE06, without phonons or spin–orbit coupling, but for the values that name the coupling", "program": "dft"}, "notes": ["Coordinates of k are in the reciprocal axes of the conventional cell."], "values": {"band_gap_eV": 0.67, "gap_type": "indirect", "valence_top_at": "zone-boundary point k = (0.5, 0.5, −0.5)", "conduction_bottom_at": "Γ", "least_direct_gap_eV": 1.24, "least_direct_gap_at": "Γ", "band_gap_with_spin_orbit_eV": 0.66}, "measured": ["Measured on LaSe2 (P21/c): band gap 1.06 eV (film, optical transmission)."], "structure": {"cell": {"a": 8.584, "b": 4.263, "c": 8.514, "beta": 90.14}, "sites": [["La", "4e", 0.2235, 0.221, 0.3727], ["Se", "4e", 0.1344, 0.7417, 0.1253], ["Se", "4e", 0.4978, 0.6762, 0.384]], "relaxed_in": "r²SCAN+rVV10", "starting_structure": "a calculated one from the Materials Project"}, "ground_state": {"method": "r²SCAN+rVV10", "program": "dft", "energy_above_hull_meV_per_atom": 0, "band_gap_eV": 0.44, "magnetic_order": "none"}, "notes_on_the_results": {"notes": ["The gap with spin–orbit coupling is HSE06's, less the 0.01 eV that the coupling takes from the gap in r²SCAN on this structure."], "on_the_method": {"known_error": "In our tests on 27 semiconductors to which it gave under 1 eV, HSE06 missed the measured gap by 0.2 eV on average."}}, "run_times": {"this_property": ["HSE06 single point with band energies (12 atoms, 72 k-points, bands at 2 k-points): 7.5 min on 16 vCPUs (AMD EPYC).", "r²SCAN single point, 2 runs (12 atoms): 7 s (36 k-points) and 19 s (108 k-points) on 4 vCPUs (AMD EPYC).", "r²SCAN single point with band energies (12 atoms, 72 k-points, bands at 147 k-points): 12 s on 16 vCPUs (AMD EPYC).", "r²SCAN single point with band energies, 2 runs (12 atoms, 72 k-points): 13 s (bands at 15 k-points) and 17 s (bands at 31 k-points) on 4 vCPUs (AMD EPYC).", "r²SCAN+SOC single point with band energies (12 atoms, 60 k-points, with a search for the band edges): 12 min on 16 vCPUs (AMD EPYC).", "Together these used 5.4 vCPU-hours.", "Of these, the runs added for a study of the band edges with spin–orbit coupling used 3.4 vCPU-hours."]}}